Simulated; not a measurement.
{"property": "XPS core-level shifts at a defect", "host": "monoclinic ZrO₂", "formula": "ZrO2", "space_group": "P2_1/c", "defect": "As on a site of O", "symbol": "As_O(+1)", "charge": 1, "series": ["Core-level shifts of As in monoclinic ZrO₂", "Core-level shifts of the host's atoms around a guest on a site of O in monoclinic ZrO₂"], "method": "Every value is calculated by DFT, and not measured, in the plane-wave PAW program VASP 6.6.1. The cell has 144 sites, on a lattice from r²SCAN in our DFT code, with one mean-value k-point, a cutoff of 410 eV and the PAW files As_GW, O and Zr_sv. The start is the lowest state of this charge in an earlier search of many sites, shapes and spins, in r²SCAN and HSE06. Its relaxation is in the meta-GGA r²SCAN, as a closed shell. That state's bonds, charges and core levels are used to choose at most three atoms, within 5.5 Å of the defect. On that structure, r²SCAN, the screened hybrid HSE06 and the GGA PBEsol give each one's binding energy as the difference of two total energies (ΔSCF), without and with a whole core hole. Its electron leaves the cell, the valence electrons relax, and the atoms and the other core electrons are held. The hole has no spin, and there is no spin–orbit coupling. Such an energy holds a constant of the PAW file, so only its shift is given, from a reference in the same supercell. Our own code aligns each cell with the perfect one by its far atoms' core levels, and takes out the potential of a charged defect's images, as Kumagai and Oba's point charges (Phys. Rev. B 89, 195205) in the crystal's calculated static permittivity. Bader charges are from critic2, with the smooth valence density summed in the whole density's basins, so they can differ from all-electron ones. The warm-ups start from neutral atoms' density, which in a charged cell draws a harmless warning from VASP's mixer (BRMIX).", "definitions": "A positive shift is to a higher binding energy. It's that between two peaks of one sample, with one Fermi level, in the limit of few defects. A defect that moves the Fermi level also moves all the peaks together, which isn't counted. A charged defect's own potential is counted, with no screening by free carriers or by a nearby defect of the other sign. The initial-state part is from the Kohn–Sham core level in the ground state, and the screening part is the rest, which is negative where the electrons screen the hole better than at the reference. The final state is the one that an SCF with a closed shell reached, and there are no satellites, widths or intensities. Few atoms lie beside a dilute defect, so a shift doesn't show that its peak could be seen. A small v is a vacancy.", "lab_check": "This method missed its lab check, whose mark was a mean miss of 25%. On 36 shifts of a host's atom with one or two known bonds changed, r²SCAN's mean miss was 0.63 eV, or 56% of the measured shifts' mean size (59% in HSE06 and 52% in PBEsol). Of the 34 that were measured at 0.3 eV or more, it gave 33 the right sign and 1 almost no shift, but it gave the smaller shift of Si–H in silicon the wrong sign. All are lines of O, C, Si, Ge or As, so no metal's line was checked, and none was measured at a lone defect in a bulk crystal. They are of the same bond at a surface, at an interface or in a film, where its strain, screening and charge differ. Our shift was too large in 13 of the 14 where our defect was charged (mostly O–H), and too small in 15 of the 22 where it was neutral. On 6 shifts between two forms of a guest, mostly in heavily doped or implanted samples, r²SCAN's mean miss was 2.55 eV (89%), with every sign right. Most of that miss is from two shifts in SiO₂ between forms of opposite charge, which it made about 2.5 times too large.", "known_error": "In our tests in r²SCAN, a cell about twice as large moved 35 shifts at 16 charged defects by a mean 0.02 eV (1.5% of their mean size) and at most 0.08, and 12 shifts at 6 neutral ones by a mean 0.04 eV (6%) and at most 0.15, at a deep defect in silicon. A cutoff of 600 eV with harder PAW files for the light elements moved 20 shifts by a mean 0.01 eV (0.7%). Like atoms' core levels in the perfect cells differ by up to 0.04 eV, and mostly by under 0.01, so a shift of under 0.1 eV means little. Searching 47 defects again, with three times the random moves, found a state that was over 0.1 eV lower at 5 of their 154 stable charges (3%), all in oxides.", "notes": ["This PAW file for As freezes the shallow 3d shell that holds the hole, which can put its shifts off, above all beside O or F. "], "lines": [{"line": "As 3d", "atom": "As1", "which": "the defect's own As", "neighbours_in_r²SCAN": "2 O at 1.97 to 2.48 Å and 4 Zr at 2.54 to 2.79 Å", "Bader_charge_in_r²SCAN_e": -0.29, "against": "the line of As_Zr(+1) in the same crystal", "shift_eV": {"r²SCAN": -4.02, "HSE06": -4.02, "PBEsol": -3.6}, "agreement_between_methods": "The three methods agree on the sign. They span 0.42 eV, or 11% of their mean size.", "parts_in_r²SCAN_eV": {"initial_state": -3.95, "screening": -0.07}, "alignment_and_images_included_in_r²SCAN_eV": 0.16, "reference_sites_in_r²SCAN": [{"neighbours": "6 O at 1.81 to 2.07 Å", "Bader_charge_e": 2.67}]}, {"line": "Zr 3d", "atom": "Zr5", "which": "the Zr whose bonds the defect changes most, or one of several such, which is on or near a site of its own, 2.4 Å from the nearest part of the defect", "neighbours_in_r²SCAN": "6 O at 2.09 to 2.25 Å and 1 As at 2.54 Å", "Bader_charge_in_r²SCAN_e": 2.48, "against": "the line of Zr in the perfect crystal", "note": "With the hole the far atoms feel only part of the charge that they do of a hole in the perfect crystal (65% in r²SCAN, 65% in HSE06 and 67% in PBEsol). So some charge may have fallen towards that hole, or another final state may lie close by, and this shift is less sure.", "shift_eV": {"r²SCAN": -0.64, "HSE06": -0.67, "PBEsol": -0.6}, "agreement_between_methods": "The three methods agree on the sign. They span 0.07 eV, or 11% of their mean size.", "parts_in_r²SCAN_eV": {"initial_state": -0.24, "screening": -0.4}, "alignment_and_images_included_in_r²SCAN_eV": 0.24, "reference_sites_in_r²SCAN": [{"neighbours": "7 O at 2.05 to 2.27 Å", "Bader_charge_e": 2.66}]}, {"line": "O 1s", "atom": "O2", "which": "the O whose bonds the defect changes most, or one of several such, which is on or near a site of its own, 2.0 Å from the nearest part of the defect", "neighbours_in_r²SCAN": "1 As at 1.97 Å and 3 Zr at 2.13 to 2.35 Å", "Bader_charge_in_r²SCAN_e": -1.27, "against": "the line of O on the same kind of site in the perfect crystal", "shift_eV": {"r²SCAN": 1.01, "HSE06": 1.04, "PBEsol": 0.98}, "shift_from_the_mean_line_of_all_its_sites_eV": {"r²SCAN": 0.78, "HSE06": 0.79, "PBEsol": 0.75}, "agreement_between_methods": "The three methods agree on the sign. They span 0.06 eV, or 6% of their mean size.", "parts_in_r²SCAN_eV": {"initial_state": 1.31, "screening": -0.3}, "alignment_and_images_included_in_r²SCAN_eV": 0.24, "reference_sites_in_r²SCAN": [{"share": 0.5, "neighbours": "4 Zr at 2.15 to 2.27 Å", "Bader_charge_e": -1.36, "shift_from_the_mean_eV": 0.22}, {"is_this_atom's": true, "share": 0.5, "neighbours": "3 Zr at 2.05 to 2.16 Å", "Bader_charge_e": -1.3, "shift_from_the_mean_eV": -0.22}]}], "structure_in_r²SCAN": {"shape": "One As lies between the sites, with 2 O at 1.97 to 2.48 Å and 4 Zr at 2.54 to 2.79 Å. A 3-fold site of O is empty, 1.34 Å from the As. The empty site of O is of kind 2 of 2, which has 3 Zr at 2.05 to 2.16 Å in the perfect crystal.", "largest_force_eV_per_Å": 0.03, "triplet_above_the_closed_shell_at_this_structure_and_k_point_eV": 1.94, "nearest_and_most_shifted_atoms": {"columns": "atom, x, y and z (Å from the defect's middle), Bader charge (e), and initial-state shift (eV; As 3d, O 1s and Zr 3d) from its own site in the perfect crystal, or for one of the defect's own atoms from its reference", "rows": ["As1 -0.296 0.533 0.272 -0.29 -3.95", "O2 -0.177 0.214 2.211 -1.27 +1.31", "Zr3 -1.569 -1.730 -0.522 +2.50 -0.09", "Zr4 1.178 -1.351 1.703 +2.58 +0.39", "Zr5 1.762 1.132 -1.083 +2.48 -0.24", "O6 -0.073 2.296 -1.458 -1.29 +0.15", "O7 2.599 -0.100 0.602 -1.37 +0.43", "O8 0.678 0.183 -2.679 -1.32 +0.33", "O9 -0.614 -2.345 1.296 -1.31 +0.36", "Zr10 -1.979 1.437 2.067 +2.56 +0.02", "O11 -2.794 -0.129 0.752 -1.33 -0.08", "O12 -0.210 -3.032 -1.297 -1.31 +0.28", "O13 -0.749 3.069 1.444 -1.29 +0.01", "O14 -2.122 -0.166 -1.913 -1.36 +0.16", "O15 2.140 -2.752 0.425 -1.36 +0.41", "O16 2.241 2.538 0.406 -1.35 +0.23", "Zr17 0.640 1.011 4.269 +2.66 +0.34", "O18 1.754 -2.747 3.077 -1.34 +0.45", "O19 2.669 2.592 -2.273 -1.34 +0.41"]}, "references": {"As_Zr(+1)": "One As lies on a 7-fold site of Zr, with 6 O at 1.81 to 2.07 Å."}, "primitive_cell_Å": ["5.1534 0.0000 -0.0098", "0.0000 5.2249 0.0000", "-0.8617 0.0000 5.2606"], "supercell_matrix": [[-1, -2, -1], [1, -2, 1], [-2, 1, 1]], "nearest_image_Å": 12.5}, "run_times": ["r²SCAN relaxation in VASP, with core levels and a triplet's single point, 2 runs (144 atoms): 979 to 1,312 s each on 16 vCPUs (AMD EPYC).", "r²SCAN relaxation of the perfect cell in VASP, with core levels and Bader charges (144 atoms): 405 s on 16 vCPUs (AMD EPYC).", "r²SCAN single point in VASP, and its Bader charges in critic2, 3 runs (144 atoms): 253 to 349 s each on 16 vCPUs (AMD EPYC, Intel Xeon).", "r²SCAN single points without a core hole and with each, in VASP, from a semilocal warm-up, 4 runs (144 atoms): 364 to 818 s each on 16 vCPUs (AMD EPYC).", "HSE06 single point without a core hole, in VASP, from a semilocal warm-up, 3 runs (144 atoms): 857 to 1,386 s each on 16 vCPUs (AMD EPYC).", "HSE06 single point with a core hole, in VASP, from a semilocal warm-up, 7 runs (144 atoms): 631 to 1,271 s each on 16 vCPUs (AMD EPYC, Intel Xeon).", "PBEsol single points without a core hole and with each, in VASP, from a semilocal warm-up, 4 runs (144 atoms): 239 to 543 s each on 16 vCPUs (AMD EPYC).", "PBEsol single point without a core hole, in VASP, from a semilocal warm-up (144 atoms): 140 s on 16 vCPUs (AMD EPYC)."]}